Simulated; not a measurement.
{"formula": "FeRhPdCu", "space_group": "F-43m", "property": "Bader charges", "method": {"name": "r²SCAN, with Bader's analysis of the density", "program": "our DFT code", "known_error": "In our tests on over 100 crystals, our DFT code's and VASP's mean charges of an element differed by 0.01 e in the median, and by about 0.3 e at most, in perchlorates, where our DFT code's match a calculation with all the electrons."}, "notes": ["A Bader charge is not an oxidation state: in a salt it's usually smaller, and in an alloy it also counts how the atoms share the space.", "Our own script averages the atoms' charges, and gives any maximum of the density on a bond between two like atoms of a non-metal or metalloid to those atoms.", "Electrons between the atoms, as in an electride, count as an atom's unless the density has a maximum there.", "The remaining notes are on the crystal's structure and ground state.", "r²SCAN puts the magnetic metals Cr, Fe and Co too low in energy beside many of their compounds, so one that has been made can seem unstable, most of all where that element is among its competing phases.", "r²SCAN can give a metal moments that are too large, or that the real one lacks, and can choose the wrong order."], "caution": "The crystal's structure or ground state is in some doubt; see the notes after the results.", "values": {"mean_charges_e": {"Fe": 0.76, "Rh": -0.45, "Pd": -0.46, "Cu": 0.16}, "mean_basin_volumes_Å3": {"Fe": 10.2, "Rh": 16.1, "Pd": 15.8, "Cu": 10.8}}, "structure": {"cell": {"a": 5.959}, "sites": [["Fe", "4a", 0, 0, 0], ["Rh", "4c", 0.25, 0.25, 0.25], ["Pd", "4d", 0.75, 0.75, 0.75], ["Cu", "4b", 0.5, 0.5, 0.5]], "relaxed_in": "r²SCAN", "starting_structure": "a calculated one from the Alexandria database"}, "ground_state": {"method": "r²SCAN", "program": "our DFT code", "energy_above_hull_meV_per_atom": 49, "magnetic_order": "ferromagnetic"}, "notes_on_the_results": {"notes": ["The remaining notes are on the crystal's structure and ground state.", "The ground state leaves out spin–orbit coupling, which is strong on Rh, and can change or remove the moments, and with them the order and any gap."]}, "run_times": {"this_property": ["Our DFT code, r²SCAN single point with Bader charges (4 atoms, 16×16×16 k-mesh, spin-polarised): 73 s on 4 vCPUs (AMD EPYC)."]}}